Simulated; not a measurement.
{"formula": "HgAuF5", "space_group": "P-1", "property": "refractive index and optical absorption", "method": {"name": "r²SCAN+rVV10 by independent particles, moved to HSE06's gap, without excitons, local fields, phonons or spin–orbit coupling", "program": "dft", "known_error": "In our tests on 54 crystals with direct gaps over 1.2 eV, it missed the refractive index measured below the gap by 3% on average, while Abbe numbers were about a quarter too high, and absorption near the edge was often only half the measured."}, "notes": ["Local fields would lower the index and the absorption most for light polarised perpendicular to its chains. If p, d or f levels of Hg and Au form a band edge, spin–orbit coupling mixes them, which can brighten a weak or forbidden transition, though not one that parity forbids, and can shrink the spread between polarisations.", "If this gap lies between the filled and the empty d levels of Au, excitations within that shell can absorb light far below it.", "The onsets share the error of HSE06's gap. In our one test on a compound with trivalent Cu, Ag or Au, the mixed-valent AgO, HSE06's gap was a few tenths of an eV narrower than the measured one, though it often overstates other metals' gaps between d levels.", "The remaining notes are on the crystal's structure and ground state.", "In our tests on compounds of Rh, Ir, Pd, Pt or Au with oxygen or a halogen, the gap in r²SCAN+rVV10 was typically 30 to 50% narrower than HSE06's, which may itself be too wide."], "caution": "Some of these results are doubtful; see the notes after them.", "values": {"refractive_index_at_long_wavelengths": 1.84, "electronic_permittivity": 3.4, "refractive_index_at_589_nm": 1.88, "refractive_index_at_589_nm_by_polarisation": {"at 55° from c": 1.71, "at 39° from c": 1.89, "at 31° from a": 2.04}, "birefringence_at_long_wavelengths": 0.303, "birefringence_at_589_nm": 0.332, "abbe_number": 29, "onset_of_direct_absorption_at_1_per_μm_eV": 4.11, "onset_above_band_gap_eV": 0.94, "onset_of_direct_absorption_at_10_per_μm_eV": 4.9, "direct_absorption_at_589_nm_per_μm": 0, "efficiency_of_an_ideal_solar_cell_0.5_μm_thick_by_direct_absorption_percent": 0.0}, "structure": {"cell": {"a": 4.267, "b": 4.87, "c": 4.632, "alpha": 79.86, "beta": 90.88, "gamma": 96.11}, "sites": [["Hg", "1a", 0, 0, 0], ["Au", "1h", 0.5, 0.5, 0.5], ["F", "1d", 0.5, 0, 0], ["F", "2i", 0.2166, 0.5089, 0.8185], ["F", "2i", 0.237, 0.1637, 0.455]], "relaxed_in": "r²SCAN+rVV10", "starting_structure": "a calculated one, made by putting other elements into a structure from the Materials Project or the Crystallography Open Database and relaxing it with the learned potential PET-OMat"}, "ground_state": {"method": "r²SCAN+rVV10", "program": "dft", "energy_above_hull_meV_per_atom": 22, "magnetic_order": "none"}, "notes_on_the_results": {"notes": ["Every transition is moved up by 1.51 eV, which makes the least direct gap 3.79 eV, as in HSE06. The band gap in HSE06 is 3.17 eV, and without phonons nothing is absorbed between the two.", "The transition across r²SCAN+rVV10's least direct gap, at Γ, is forbidden or nearly so: its Kane energy 2|p|²/m is under 0.01 eV. The first transition at that point whose mean Kane energy is 1 eV or more lies 3.03 eV higher.", "Direct absorption that is under 1 per μm, but can still matter in a thick piece, begins at the least direct gap of 3.79 eV.", "Some polarisation reaches 1 per μm at 4.09 eV, and at 4.27 eV all of them do, a spread of 0.18 eV. The first polarisation lies at 39° from b and the last at 50° from a, 88° apart.", "Up to 11 eV, the mean ε₂, smoothed by 0.1 eV, has a peak of 5.8 at 7.1 eV.", "Sunlight (AM1.5G) offers 1.2 mA/cm² above the band gap of 3.17 eV, of which a film 500 nm thick on a mirror, with no reflection at its front, absorbs 0.0 by direct transitions. With only the radiative loss of a perfect absorber with that gap, a film's efficiency would be 0.0%. With so indirect a gap a real film also absorbs with a phonon's help, as silicon does, and could be far more efficient.", "Spin–orbit coupling, which is left out, narrows the least direct gap by 0.20 eV, and may move the onsets by as much.", "In hindsight, the test on AgO probably shows no error of HSE06's."]}, "run_times": {"this_property": ["HSE06 single point with band energies (7 atoms, 112 k-points, bands at 6 k-points): 9 s on 16 vCPUs (AMD EPYC).", "r²SCAN+rVV10 single point with independent-particle optics (7 atoms, 180 k-points, 45-point k-mesh for the optics, 59 bands, k·p interpolation between the k-points): 38 s on 4 vCPUs (Intel Xeon).", "r²SCAN+rVV10 single point with independent-particle optics (7 atoms, 180 k-points, 1 k-point for the optics, 11 empty bands): 22 s on 4 vCPUs (Intel Xeon).", "Together these used 6.4 vCPU-minutes."]}}